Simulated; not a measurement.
{"material": "amorphous SiO₂/largely crystalline HfO₂ with an oxide layer of 75% Gd and 25% B", "family": "dipole layers between amorphous silica and largely crystalline hafnia", "design": {"dopant": "B", "codopant": "Gd", "share": 75}, "added_cations_1e14_per_cm2": {"B": 1.81, "Gd": 5.44}, "method": "Learned potentials made this structure. NEP89 quenched the two films, and PET-MAD relaxed them, and then, with every mass set to 25 u, melted the middle of the stack at 5000 K, held it at 3200 K for 4.5 ps, cooled it to 1400 K in 9 ps and then to 100 K, and relaxed it. r²SCAN in VASP at 420 eV (PAW, Γ point, dipole correction) then relaxed it for up to 12 steps, towards 0.12 eV/Å. Atoms tagged 0 stayed where the potentials put them, and those tagged 2 moved as one body. A threshold shift is the vacuum step of a blank, which is the same stack with a layer of HfO₂, less this stack's. The learned potential is poor for open 4f shells, so it melted Y in place of Gd, and only the DFT relaxation tells the two apart. There Gd is trivalent, with its 4f electrons held in the core, so their levels are left out of the gap. Our DFT code has no PAW file of Eu, Gd or Yb with 4f in the core, so VASP calculated these cells. The undoped ones are our DFT code's.", "check_against_measurements": "This method missed its check: for six elements, differences between mean shifts were 0.32 V off, where 0.25 was allowed and predicting no change gives 0.44. That supports a large change's direction, and not its size. The other quantities are unchecked. No measured shift was compared for B. Measured with Gd alone, in other stacks: about −0.35 V from a cap of unknown dose, though +0.11 V without the gate's silicon overlayer (Caraveo-Frescas et al., Applied Physics Letters, 2012).", "limits": "There is no silicon channel, gate metal or fixed charge, and the layer was put at the interface by hand. The potentials have no explicit long-range electrostatics. PET-MAD's energies favour large dipoles more than r²SCAN's do, so it probably exaggerates differences between layers. The slab's free faces can set its gap. The melt's height is fixed by an assumed volume for each oxide, which the added thickness mostly repeats.", "note": "This is one small glass. Its step scatters from glass to glass by 0.6 to 1.2 V, depending on the layer, so only the mean of many is a prediction. A state's shares are of its weight inside VASP's PAW spheres, and another division would give other shares.", "zero_of_the_shifts": "The blank only adds HfO₂ to HfO₂, which should shift nothing, yet its vacuum step lies 0.26 ± 0.05 V from that of the stack with no layer, for an unknown cause. So the zero of these shifts is unsure by about that much, and those from the blank were mostly more negative than the measured ones.", "threshold_shift_of_all_cells_V": {"mean": -0.361, "standard_error": 0.087, "cells": 128, "mean_from_the_stack_with_no_layer": -0.096}, "r2SCAN": {"vacuum_step_hafnia_less_silica_eV": -0.015, "slab_gap_eV": 3.665, "highest_filled_state_shares": {"O": 0.92, "Si": 0.0, "Hf": 0.07, "B": 0.0, "Gd": 0.01}, "lowest_empty_state_shares": {"O": 0.21, "Si": 0.04, "Hf": 0.03, "B": 0.0, "Gd": 0.72}, "threshold_shift_V": -1.214, "largest_force_left_eV_per_angstrom": 0.138, "dopants": {"B": {"effective_coordination_number": 2.48, "oxygen_bond_angstrom": 1.321, "share_of_its_oxygens_on_Si": 0.0, "share_of_its_oxygens_on_Hf": 0.6}, "Gd": {"effective_coordination_number": 5.32, "oxygen_bond_angstrom": 2.285, "share_of_its_oxygens_on_Si": 0.37, "share_of_its_oxygens_on_Hf": 0.63}}, "Si_O_Si_bridges": 43, "oxygens_on_one_Si": 10, "O_O_bonds": 0}, "structure_from_the_learned_potentials": {"cell_angstrom": [10.5, 10.5, 29.0], "elements": "O Si O O Si Si O O O O O Si O Si O Si O O Si O O O O Si Si O Si O Si O Si O O O Si Si O O Si O O O Si O Si O Si Si Si O O O Si Si O O O Si O O O O O O O Si O O O O O O O O O Hf Hf O O O O O O O O Hf O O O O O O O Hf O O O O O O Hf Hf O O O O Hf O Hf Hf O O O Hf Hf O O O O Hf O O O Hf O Hf O O O Hf Hf Hf O Hf O Hf O Hf Hf Hf Hf O O Hf O O B O O Gd O O B Gd Gd Gd Gd O O Gd O O O O", "tags": "10000011001001100010110110111100101010111001000100110000111000100000101021221112222212211222121221111221111112211112122111212222222222111122111111111111111111111111", "positions_angstrom": [[8.426, 9.361, 9.526], [5.124, 1.172, 6.112], [5.323, 3.706, 8.45], [8.865, 1.651, 5.815], [7.66, 2.62, 6.334], [10.136, 1.412, 6.785], [4.75, 1.004, 12.391], [3.573, 0.558, 10.235], [8.237, 4.099, 6.082], [4.528, 6.225, 8.456], [10.107, 8.524, 16.722], [8.641, 9.618, 7.942], [7.549, 8.554, 5.091], [3.338, 1.306, 11.65], [4.039, 5.75, 14.466], [0.167, 6.698, 8.476], [8.772, 8.165, 7.24], [3.753, 8.69, 8.917], [2.818, 9.968, 9.285], [9.89, 0.076, 7.664], [9.796, 3.966, 10.034], [1.844, 0.765, 12.175], [0.75, 8.021, 7.68], [9.128, 9.83, 16.508], [0.611, 0.159, 11.123], [2.434, 0.303, 7.976], [7.298, 8.658, 10.489], [7.909, 7.827, 11.695], [2.361, 3.867, 10.721], [3.479, 4.648, 9.936], [5.025, 7.752, 8.501], [9.002, 6.321, 5.272], [6.177, 1.812, 10.214], [10.246, 2.674, 7.814], [7.253, 2.253, 14.179], [6.013, 2.256, 8.647], [10.116, 10.197, 12.296], [3.163, 4.462, 7.053], [0.072, 2.705, 9.409], [3.137, 2.899, 11.768], [6.61, 9.918, 11.332], [3.552, 1.296, 5.732], [1.809, 5.321, 6.751], [1.664, 2.91, 9.612], [9.44, 5.14, 6.3], [1.423, 5.681, 8.304], [2.34, 0.419, 6.366], [10.284, 5.247, 10.96], [8.935, 7.883, 5.632], [7.305, 10.165, 7.218], [1.44, 9.645, 10.149], [9.363, 5.335, 12.217], [4.047, 4.688, 8.445], [1.264, 8.144, 6.131], [5.156, 1.198, 7.75], [0.493, 4.634, 6.03], [6.192, 7.93, 9.593], [6.2, 0.97, 11.608], [10.342, 1.313, 10.26], [9.471, 5.82, 7.778], [0.996, 1.225, 5.96], [10.416, 8.448, 5.227], [7.68, 9.046, 16.569], [2.024, 6.709, 5.884], [6.22, 2.295, 5.622], [6.49, 9.203, 6.169], [7.465, 2.416, 7.938], [5.609, 8.139, 7.025], [10.338, 6.65, 10.064], [2.268, 9.375, 5.844], [1.31, 4.84, 11.439], [5.518, 10.246, 5.435], [4.431, 5.06, 23.859], [9.297, 0.534, 17.549], [6.915, 10.308, 22.092], [8.39, 3.309, 23.479], [6.656, 8.765, 18.531], [3.424, 9.81, 17.757], [0.769, 2.814, 15.441], [1.665, 3.305, 22.093], [4.433, 8.557, 23.856], [6.912, 3.31, 22.096], [9.637, 3.317, 21.891], [4.433, 1.558, 23.856], [8.428, 1.709, 19.834], [5.8, 5.06, 22.386], [4.39, 10.311, 21.899], [0.349, 6.403, 18.108], [6.895, 3.771, 13.873], [1.665, 6.805, 22.095], [1.991, 1.553, 23.906], [9.685, 1.561, 23.845], [8.071, 7.065, 18.357], [0.552, 5.056, 22.378], [5.557, 8.404, 20.221], [7.245, 8.56, 23.907], [1.99, 5.053, 23.908], [0.359, 1.677, 20.336], [4.682, 8.649, 15.487], [5.721, 1.742, 20.272], [9.446, 3.397, 16.3], [0.555, 8.555, 22.376], [4.386, 6.811, 21.901], [5.539, 5.115, 20.245], [1.17, 10.235, 18.872], [3.067, 1.799, 19.508], [6.861, 1.695, 18.619], [0.436, 5.015, 20.262], [4.64, 6.872, 16.151], [0.555, 1.555, 22.375], [7.246, 1.558, 23.906], [9.229, 5.232, 15.737], [2.615, 3.496, 16.759], [9.805, 10.498, 19.706], [4.316, 3.247, 19.814], [1.991, 8.557, 23.907], [2.591, 1.386, 15.424], [6.914, 6.808, 22.097], [1.668, 10.306, 22.09], [1.766, 4.918, 17.979], [10.429, 8.456, 20.15], [3.126, 4.977, 19.405], [9.684, 5.061, 23.852], [9.675, 3.31, 19.776], [9.685, 8.557, 23.847], [8.391, 6.807, 23.48], [4.385, 3.314, 21.901], [9.638, 6.81, 21.891], [7.243, 5.058, 23.909], [3.136, 3.304, 23.485], [8.391, 10.307, 23.477], [5.802, 1.558, 22.385], [9.641, 10.309, 21.891], [3.137, 10.305, 23.482], [2.759, 8.159, 19.756], [9.65, 6.595, 19.752], [5.515, 3.225, 18.203], [4.199, 6.828, 19.857], [3.137, 6.805, 23.485], [5.803, 8.559, 22.384], [2.998, 10.342, 19.581], [7.997, 3.216, 17.641], [8.401, 4.915, 19.794], [8.538, 7.047, 16.269], [9.496, 10.231, 14.958], [8.366, 7.576, 14.354], [2.08, 2.575, 15.931], [6.623, 6.207, 16.097], [5.961, 0.087, 17.859], [4.587, 0.236, 16.084], [0.152, 3.594, 17.961], [2.807, 6.508, 17.05], [4.742, 5.842, 13.416], [6.774, 5.1, 18.361], [8.261, 9.389, 13.24], [7.664, 5.734, 13.308], [1.532, 8.289, 17.855], [5.29, 6.984, 18.124], [7.334, 1.354, 12.713], [0.427, 1.107, 14.162], [8.001, 9.609, 19.527], [6.32, 1.353, 15.134], [5.544, 6.032, 12.475], [8.871, 2.261, 14.649]]}, "structure_after_r2SCAN": {"cell_angstrom": [10.5, 10.5, 29.0], "elements": "O Si O O Si Si O O O O O Si O Si O Si O O Si O O O O Si Si O Si O Si O Si O O O Si Si O O Si O O O Si O Si O Si Si Si O O O Si Si O O O Si O O O O O O O Si O O O O O O O O O Hf Hf O O O O O O O O Hf O O O O O O O Hf O O O O O O Hf Hf O O O O Hf O Hf Hf O O O Hf Hf O O O O Hf O O O Hf O Hf O O O Hf Hf Hf O Hf O Hf O Hf Hf Hf Hf O O Hf O O B O O Gd O O B Gd Gd Gd Gd O O Gd O O O O", "tags": "10000011001001100010110110111100101010111001000100110000111000100000101021221112222212211222121221111221111112211112122111212222222222111122111111111111111111111111", "positions_angstrom": [[8.416, 9.374, 9.521], [5.124, 1.172, 6.112], [5.323, 3.706, 8.45], [8.865, 1.651, 5.815], [7.66, 2.62, 6.334], [10.136, 1.412, 6.785], [4.735, 1.028, 12.385], [3.58, 0.575, 10.218], [8.237, 4.099, 6.082], [4.528, 6.225, 8.456], [10.11, 8.75, 16.662], [8.641, 9.618, 7.942], [7.549, 8.554, 5.091], [3.331, 1.33, 11.63], [3.951, 5.998, 14.388], [0.167, 6.698, 8.476], [8.772, 8.165, 7.24], [3.753, 8.69, 8.917], [2.825, 9.969, 9.288], [9.89, 0.076, 7.664], [9.783, 3.978, 10.033], [1.84, 0.786, 12.129], [0.75, 8.021, 7.68], [9.134, 10.052, 16.426], [0.61, 0.15, 11.098], [2.434, 0.303, 7.976], [7.282, 8.692, 10.502], [7.886, 7.882, 11.719], [2.347, 3.901, 10.717], [3.477, 4.666, 9.933], [5.025, 7.752, 8.501], [9.002, 6.321, 5.272], [6.154, 1.849, 10.206], [10.246, 2.674, 7.814], [7.232, 2.378, 14.124], [6.013, 2.256, 8.647], [10.105, 10.198, 12.243], [3.163, 4.462, 7.053], [0.068, 2.722, 9.41], [3.118, 2.922, 11.756], [6.586, 9.974, 11.304], [3.552, 1.296, 5.732], [1.809, 5.321, 6.751], [1.661, 2.948, 9.596], [9.44, 5.14, 6.3], [1.423, 5.681, 8.304], [2.34, 0.419, 6.366], [10.243, 5.266, 10.972], [8.935, 7.883, 5.632], [7.305, 10.165, 7.218], [1.45, 9.632, 10.134], [9.322, 5.346, 12.225], [4.047, 4.688, 8.445], [1.264, 8.144, 6.131], [5.156, 1.198, 7.75], [0.493, 4.634, 6.03], [6.189, 7.96, 9.586], [6.187, 1.017, 11.602], [10.359, 1.32, 10.233], [9.471, 5.82, 7.778], [0.996, 1.225, 5.96], [10.416, 8.448, 5.227], [7.697, 9.247, 16.449], [2.024, 6.709, 5.884], [6.22, 2.295, 5.622], [6.49, 9.203, 6.169], [7.465, 2.416, 7.938], [5.609, 8.139, 7.025], [10.321, 6.661, 10.055], [2.268, 9.375, 5.844], [1.286, 4.867, 11.423], [5.518, 10.246, 5.435], [4.436, 5.265, 23.725], [9.347, 0.759, 17.453], [6.92, 10.514, 21.957], [8.395, 3.515, 23.344], [6.641, 8.964, 18.424], [3.429, 10.021, 17.751], [0.74, 3.12, 15.323], [1.67, 3.511, 21.958], [4.438, 8.763, 23.721], [6.917, 3.516, 21.962], [9.642, 3.523, 21.757], [4.438, 1.764, 23.722], [8.429, 1.917, 19.718], [5.805, 5.265, 22.252], [4.395, 10.516, 21.764], [0.238, 6.578, 17.924], [6.799, 3.874, 13.819], [1.67, 7.011, 21.96], [1.996, 1.759, 23.772], [9.69, 1.767, 23.71], [8.039, 7.287, 18.269], [0.556, 5.262, 22.243], [5.573, 8.593, 20.104], [7.25, 8.766, 23.773], [1.995, 5.259, 23.773], [0.348, 1.898, 20.217], [4.595, 8.862, 15.395], [5.716, 1.944, 20.163], [9.415, 3.565, 16.23], [0.56, 8.76, 22.241], [4.391, 7.017, 21.766], [5.542, 5.31, 20.105], [1.204, 10.456, 18.893], [3.058, 1.99, 19.511], [6.843, 1.857, 18.53], [0.443, 5.232, 20.105], [4.608, 7.095, 16.065], [0.56, 1.761, 22.24], [7.25, 1.764, 23.772], [9.074, 5.377, 15.682], [2.57, 3.708, 16.716], [9.803, 10.718, 19.602], [4.301, 3.444, 19.7], [1.996, 8.763, 23.772], [2.49, 1.606, 15.357], [6.919, 7.014, 21.962], [1.672, 10.512, 21.955], [1.715, 5.132, 17.93], [10.411, 8.63, 19.963], [3.124, 5.17, 19.31], [9.688, 5.267, 23.718], [9.671, 3.496, 19.677], [9.69, 8.763, 23.713], [8.396, 7.013, 23.345], [4.39, 3.52, 21.767], [9.643, 7.016, 21.756], [7.248, 5.264, 23.775], [3.141, 3.51, 23.351], [8.396, 10.513, 23.342], [5.807, 1.764, 22.25], [9.646, 10.515, 21.756], [3.142, 10.511, 23.348], [2.781, 8.353, 19.731], [9.612, 6.782, 19.627], [5.468, 3.358, 18.074], [4.212, 7.012, 19.743], [3.142, 7.01, 23.351], [5.808, 8.765, 22.25], [3.029, 10.54, 19.594], [7.943, 3.337, 17.502], [8.399, 5.097, 19.632], [8.636, 7.255, 16.257], [9.543, 10.441, 14.89], [8.545, 7.717, 14.34], [2.021, 2.826, 15.857], [6.598, 6.492, 15.92], [5.957, 0.268, 17.751], [4.513, 0.454, 16.028], [0.114, 3.789, 17.858], [2.796, 6.687, 17.015], [4.7, 6.051, 13.367], [6.757, 5.254, 18.177], [8.246, 9.516, 13.264], [7.648, 5.87, 13.402], [1.528, 8.518, 17.842], [5.276, 7.208, 18.001], [7.324, 1.464, 12.664], [0.433, 1.348, 14.08], [7.997, 9.849, 19.361], [6.342, 1.44, 15.071], [5.535, 6.214, 12.454], [8.849, 2.446, 14.569]]}, "run_times": ["melt and quench of 2 cells with the learned potential PET-MAD, 64 runs (164 atoms): 2,567 to 9,556 s each on 4 vCPUs (AMD EPYC, Intel Xeon).", "r²SCAN relaxation in VASP, 128 runs (164 atoms): 756 to 5,720 s each on 16 vCPUs (AMD EPYC, Intel Xeon).", "HSE06 single point in VASP, 4 runs (164 atoms): 1,456 to 2,248 s each on 16 vCPUs (AMD EPYC, Intel Xeon)."]}